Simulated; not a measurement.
{"formula": "Hf2Ni2GaSb", "space_group": "I-42d", "property": "refractive index and optical absorption", "method": {"name": "r²SCAN by independent particles, moved to HSE06's gap, without excitons, local fields, phonons or spin–orbit coupling", "program": "dft", "known_error": "In our tests on 54 crystals with direct gaps over 1.2 eV, it missed the refractive index measured below the gap by 3% on average, while Abbe numbers were about a quarter too high, and absorption near the edge was often only half the measured."}, "notes": ["If p, d or f levels of Sb form a band edge, spin–orbit coupling mixes them, which can brighten a weak or forbidden transition, though not one that parity forbids.", "The onsets share the error of HSE06's gap. In our tests on eight compounds of Cr, Fe, Co or Ni without moments, HSE06's gap was always wider than the measured one, by 0.5 to 2.3 eV, about as much as it lay above plain r²SCAN's.", "The remaining notes are on the crystal's structure and ground state.", "In an intermetallic compound, boride, carbide or silicide of a transition metal, the gap in r²SCAN can be too wide as well as too narrow."], "caution": "Some of these results are doubtful; see the notes after them.", "values": {"refractive_index_at_long_wavelengths": 4.41, "electronic_permittivity": 19.5, "refractive_index_at_589_nm": 4.55, "refractive_index_at_589_nm_by_polarisation": {"across c": 4.44, "along c": 4.76}, "birefringence_at_long_wavelengths": 0.003, "birefringence_at_589_nm": 0.312, "abbe_number": null, "onset_of_direct_absorption_at_1_per_μm_eV": 0.94, "onset_above_band_gap_eV": 0.38, "onset_of_direct_absorption_at_10_per_μm_eV": 1.44, "direct_absorption_at_589_nm_per_μm": 45, "efficiency_of_an_ideal_solar_cell_0.5_μm_thick_by_direct_absorption_percent": 13.5}, "structure": {"cell": {"a": 5.967, "c": 11.905}, "sites": [["Hf", "8c", 0, 0, 0.2423], ["Ni", "8d", 0.2506, 0.25, 0.125], ["Ga", "4a", 0, 0, 0], ["Sb", "4b", 0, 0, 0.5]], "relaxed_in": "r²SCAN", "starting_structure": "a calculated one from the Open Quantum Materials Database"}, "ground_state": {"method": "r²SCAN", "program": "dft", "energy_above_hull_meV_per_atom": 0, "magnetic_order": "none"}, "notes_on_the_results": {"notes": ["Every transition is moved down by 0.02 eV, which makes the least direct gap 0.56 eV, as in HSE06. That is also its band gap.", "The transition across r²SCAN's least direct gap, at Γ, is forbidden or nearly so: its Kane energy 2|p|²/m is under 0.01 eV. The first transition at that point whose mean Kane energy is 1 eV or more lies 1.39 eV higher.", "Direct absorption that is under 1 per μm, but can still matter in a thick piece, begins at the least direct gap of 0.56 eV.", "The polarisations' onsets lie close together: their spread, from where one reaches 1 per μm to where all do, is 0.01 eV.", "Up to 8 eV, the mean ε₂, smoothed, has peaks of 21 at 1.9 eV and 24 at 3.6 eV.", "Light of 589 nm lies above the direct gap, so the index there is the real part of a complex one, which we haven't tested and which can change fast with the wavelength. The mean index doesn't rise from 656 nm to 486, where it is 5.03 and 4.01, so it has no Abbe number.", "Sunlight (AM1.5G) offers 64.3 mA/cm² above the band gap of 0.56 eV, of which a film 500 nm thick on a mirror, with no reflection at its front, absorbs 50.7. With only the radiative loss of a perfect absorber with that gap, a film's efficiency would be 13.5%.", "Spin–orbit coupling, which is left out, narrows the least direct gap by 0.07 eV, and may move the onsets by as much."]}, "run_times": {"this_property": ["HSE06 single point with band energies (12 atoms, 75 k-points, bands at 5 k-points): 93 s on 16 vCPUs (AMD EPYC).", "r²SCAN single point with independent-particle optics, 2 runs (12 atoms, 147 k-points): 48 s (1 k-point for the optics, 57 empty bands) and 15 min (83 empty bands) on 4 vCPUs (AMD EPYC).", "Together these used 87 vCPU-minutes."]}}